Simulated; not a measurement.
{"formula": "Y3Si2", "space_group": "P4/mbm", "property": "magnetic ground state among collinear orders", "method": {"name": "r²SCAN", "program": "dft", "known_error": "On metals with no moment on V to Ni or in an f shell in our tests, it told rightly whether a magnet has a net moment or is an antiferromagnet in 4 of 7, gave moments to 7 of 18 that have no magnetic order, and made weak magnets' moments several times too large. Its competing phases and elements may have used one too. Put on one zero, their energies agreed within 0.13 meV per atom in nine of ten, but about one magnetic run in fifty ended in another state."}, "notes": ["The moments are spins alone, and a site's is that within a sphere whose radius is about 0.4 of its atom's shortest bond.", "A label such as Y1 counts that element's sites, in the structure's order.", "The polarisation is averaged over about 0.1 eV."], "caution": "Some of these results are doubtful; see the notes after them.", "values": {"magnetic_order": "ferromagnetic", "kind_of_order_is_decided_in_this_method": true, "net_moment_μB_per_formula_unit": 0.69, "magnetisation_T": 0.067, "site_moments_μB": {"Y1": 0.12, "Y2": 0.09}, "spin_polarisation_at_fermi_level_percent": 16, "list_of_orders": [{"order": "parallel spins", "energy_meV_per_magnetic_atom": 0}, {"order": "no moments", "energy_meV_per_magnetic_atom": 7.0}]}, "structure": {"cell": {"a": 7.503, "c": 4.238}, "sites": [["Y", "2a", 0, 0, 0], ["Y", "4h", 0.1752, 0.6752, 0.5], ["Si", "4g", 0.3836, 0.8836, 0]], "relaxed_in": "r²SCAN", "starting_structure": "a calculated one from the Alexandria database"}, "ground_state": {"method": "r²SCAN", "program": "dft", "energy_above_hull_meV_per_atom": 29}, "notes_on_the_results": {"notes": ["By their coarse meshes of k-points, the list's energies can be several meV off.", "DFT often gives a metal weak moments that the real one lacks, so this one's may not be real.", "This is the lowest state found from seven collinear starts. The list's distances and energies, per Y, are from rougher runs with fewer k-points, on the structure relaxed from parallel spins. With the two compared states relaxed and with the full k-points, the best other state lies 5.8 meV per Y higher."]}}